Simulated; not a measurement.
{"material": "Sn(100) on SiC(110) (zinc blende structure)", "family": "metal films on covalent crystals", "design": {"metal": "Sn(100)", "substrate": "SiC(110)"}, "interface": "Sn(100) on SiC(110) (zinc blende structure)", "metal_structure": "β-tin", "model": "A clean film on a clean face, at 0 K. It is strained to a common cell with at least six of its atoms to a layer, and never to a smaller one or a multiple of that, even where the two lattices match, so it usually meets the face at many different sites. The work of adhesion is the work to part them, or twice the metal's surface energy if that is less. The contact angle follows from it by the Young–Dupré equation.", "method": "r²SCAN+rVV10 with PAW at 450 eV, in the DFT code. The learned potential PET-MAD searched for the face's reconstruction and the film's placing, and DFT relaxed the lowest that it found, with the ceramic's lower half held and the film's outer layers rigid. There is no dipole correction. Each material's crystal and surface energy, and an insulator's band edges, were calculated once beforehand, and aren't among this design's timed runs.", "check_against_measurements": {"summary": "This method failed its check. The work of adhesion was compared with published wetting, mostly read at second hand. Nearly all is of liquid drops, whose works were divided by 0.78, the median ratio of the liquids' measured tensions to the calculated surface energies. On 27 pairs, changes were 0.65 J/m² off, where 0.45 was allowed and predicting none gives 0.61, and the values were 0.7 J/m² too high on average, perhaps because the measured faces were oxidised. Changes of metal on one crystal were 0.44 off, against 0.70, and changes of crystal 0.92, against 0.36. The angle was not scored, and the height and the barrier are unchecked. Only six of the listed crystals were compared, and no film of Sb, Bi or a compound.", "properties": {}}, "known_limit": "The work to part is the strained film's, while the metal's surface energy is the unstrained one. The contact angle, the cap on the work of adhesion and any interface energy therefore mix the two, and may be biased where the strain changes the film's area by over 5%, as it does in this cell. The size of that bias wasn't calculated.", "warnings": ["A barrier below about 1 eV may be no barrier at all, since r²SCAN's Fermi level stops near its own conduction edge, which lies up to 0.8 eV below HSE06's."], "caution": "Some of these results are doubtful; see the notes after them.", "work_of_adhesion_J_per_m2": 1.19, "work_to_part_J_per_m2": 1.71, "work_to_part_before_sides_relax_J_per_m2": 2.84, "work_to_part_by_PET_MAD_J_per_m2": 1.39, "given_back_as_sides_relax_J_per_m2": {"film": 0.48, "ceramic": 0.65}, "contact_angle_degrees": 0, "metal_surface_energy_J_per_m2": 0.59, "ceramic_surface_energy_mean_of_both_faces_J_per_m2": 3.4, "first_layer_above_highest_ceramic_atom_angstrom": 2.08, "first_layer_to_nearest_ceramic_atom": {"Sn–C": {"least_angstrom": 2.26, "mean_angstrom": 2.55, "film_atoms": 8, "film_atoms_near_the_least": 6, "near_means_within_angstrom": 0.35}, "Sn–Si": {"least_angstrom": 2.62, "mean_angstrom": 2.82, "film_atoms": 8, "film_atoms_near_the_least": 6, "near_means_within_angstrom": 0.35}}, "in_the_top_angstrom_of_a_cell_of_the_bare_face": "1 C and 1 Si", "area_angstrom2": 80.3, "film_principal_strains": [0.0489, 0.0345], "angle_as_laid_between_film_shortest_in_plane_bond_and_face_shortest_repeat_degrees": 14.9, "k_mesh": [4, 2, 1], "electron_barrier_with_HSE06_edges_eV": 0.49, "ceramic_HSE06_gap_on_its_mesh_eV": 2.22, "barrier_range_over_the_middle_atoms_eV": 0.26, "barrier_definition": "The bulk's HSE06 conduction edge, lined up on the electrostatic potential at the slab's middle atoms, less the slab's r²SCAN+rVV10 Fermi level. The range is the span of those atoms' line-ups. That span is between single sites of a thin, relaxed slab, and isn't the mean's error. In 173 test designs the innermost atoms alone moved the mean by at most about 0.25 eV.", "bulk_HSE06_and_r2SCAN_edges_seconds_on_16_CPUs": 9, "structure_relaxed_by_PET_MAD": {"cell_angstrom": [[6.154, 0.0, 0.0], [0.0, 13.055, 0.0], [0.0, 0.0, 29.605]], "elements": ["C", "C", "C", "C", "C", "C", "Si", "Si", "Si", "Si", "Si", "Si", "C", "C", "C", "C", "C", "C", "Si", "Si", "Si", "Si", "Si", "Si", "C", "C", "C", "C", "C", "C", "Si", "Si", "Si", "Si", "Si", "Si", "C", "C", "C", "C", "C", "C", "Si", "Si", "Si", "Si", "Si", "Si", "C", "C", "C", "C", "C", "C", "Si", "Si", "Si", "Si", "Si", "Si", "C", "C", "C", "C", "C", "C", "Si", "Si", "Si", "Si", "Si", "Si", "Sn", "Sn", "Sn", "Sn", "Sn", "Sn", "Sn", "Sn", "Sn", "Sn", "Sn", "Sn", "Sn", "Sn", "Sn", "Sn", "Sn", "Sn", "Sn", "Sn", "Sn", "Sn", "Sn", "Sn", "Sn", "Sn", "Sn", "Sn", "Sn", "Sn", "Sn", "Sn"], "positions_angstrom": [[1.545, 3.303, 5.5], [1.545, 7.654, 5.5], [1.545, 12.006, 5.5], [4.622, 3.303, 5.5], [4.622, 7.654, 5.5], [4.622, 12.006, 5.5], [0.007, 12.856, 5.724], [0.007, 4.153, 5.724], [0.007, 8.504, 5.724], [3.084, 12.856, 5.724], [3.084, 4.153, 5.724], [3.084, 8.504, 5.724], [0.004, 1.123, 7.006], [0.004, 5.474, 7.006], [0.004, 9.826, 7.006], [3.081, 1.123, 7.006], [3.081, 5.474, 7.006], [3.081, 9.826, 7.006], [1.542, 2.186, 6.974], [1.542, 6.537, 6.974], [1.542, 10.889, 6.974], [4.62, 2.186, 6.974], [4.62, 6.537, 6.974], [4.62, 10.889, 6.974], [1.538, 3.264, 8.569], [1.538, 7.615, 8.569], [1.538, 11.967, 8.569], [4.616, 3.264, 8.569], [4.616, 7.615, 8.569], [4.616, 11.967, 8.569], [0.0, 0.0, 8.569], [0.0, 4.352, 8.569], [0.0, 8.703, 8.569], [3.077, 0.0, 8.569], [3.077, 4.352, 8.569], [3.077, 8.703, 8.569], [0.004, 1.099, 10.082], [0.0, 5.448, 10.1], [-0.001, 9.779, 10.133], [3.081, 1.098, 10.084], [3.077, 5.448, 10.099], [3.076, 9.778, 10.135], [1.543, 2.168, 10.082], [1.536, 6.537, 10.117], [1.541, 10.873, 10.104], [4.62, 2.168, 10.082], [4.613, 6.537, 10.117], [4.618, 10.873, 10.103], [1.551, 3.245, 11.622], [1.519, 7.61, 11.718], [1.551, 12.02, 11.618], [4.627, 3.245, 11.622], [4.596, 7.61, 11.718], [4.629, 12.021, 11.617], [0.019, 0.034, 11.625], [0.005, 4.318, 11.611], [-0.018, 8.7, 11.722], [3.096, 0.034, 11.628], [3.083, 4.319, 11.61], [3.058, 8.701, 11.726], [0.066, 1.111, 13.165], [-0.028, 5.362, 13.137], [-0.035, 9.888, 13.183], [3.143, 1.109, 13.173], [3.049, 5.362, 13.134], [3.042, 9.89, 13.19], [1.602, 2.163, 13.154], [1.511, 6.387, 13.159], [1.501, 10.933, 13.119], [4.68, 2.163, 13.154], [4.587, 6.387, 13.156], [4.58, 10.931, 13.116], [6.126, 9.544, 15.443], [6.417, 12.8, 14.963], [6.022, 17.033, 14.964], [7.696, 20.031, 15.714], [3.062, 9.56, 15.454], [3.341, 12.792, 14.974], [2.946, 17.037, 14.963], [4.615, 19.974, 15.727], [3.723, 7.204, 18.558], [3.314, 10.444, 18.452], [3.37, 13.623, 18.007], [3.287, 16.726, 18.274], [6.809, 6.733, 18.548], [6.395, 10.471, 18.388], [6.445, 13.514, 18.019], [6.351, 16.718, 18.232], [6.468, 8.232, 21.171], [6.468, 11.496, 21.171], [6.468, 14.76, 21.171], [6.468, 18.023, 21.171], [3.391, 9.048, 21.171], [3.391, 12.312, 21.171], [3.391, 15.576, 21.171], [3.391, 18.839, 21.171], [3.391, 6.6, 24.105], [3.391, 9.864, 24.105], [3.391, 13.128, 24.105], [3.391, 16.392, 24.105], [6.468, 7.416, 24.105], [6.468, 10.68, 24.105], [6.468, 13.944, 24.105], [6.468, 17.208, 24.105]]}, "structure_relaxed_by_DFT": {"cell_angstrom": [[6.154, 0.0, 0.0], [0.0, 13.055, 0.0], [0.0, 0.0, 29.605]], "elements": ["C", "C", "C", "C", "C", "C", "Si", "Si", "Si", "Si", "Si", "Si", "C", "C", "C", "C", "C", "C", "Si", "Si", "Si", "Si", "Si", "Si", "C", "C", "C", "C", "C", "C", "Si", "Si", "Si", "Si", "Si", "Si", "C", "C", "C", "C", "C", "C", "Si", "Si", "Si", "Si", "Si", "Si", "C", "C", "C", "C", "C", "C", "Si", "Si", "Si", "Si", "Si", "Si", "C", "C", "C", "C", "C", "C", "Si", "Si", "Si", "Si", "Si", "Si", "Sn", "Sn", "Sn", "Sn", "Sn", "Sn", "Sn", "Sn", "Sn", "Sn", "Sn", "Sn", "Sn", "Sn", "Sn", "Sn", "Sn", "Sn", "Sn", "Sn", "Sn", "Sn", "Sn", "Sn", "Sn", "Sn", "Sn", "Sn", "Sn", "Sn", "Sn", "Sn"], "positions_angstrom": [[1.545, 3.303, 5.5], [1.545, 7.654, 5.5], [1.545, 12.006, 5.5], [4.622, 3.303, 5.5], [4.622, 7.654, 5.5], [4.622, 12.006, 5.5], [0.007, 12.856, 5.724], [0.007, 4.153, 5.724], [0.007, 8.504, 5.724], [3.084, 12.856, 5.724], [3.084, 4.153, 5.724], [3.084, 8.504, 5.724], [0.004, 1.123, 7.006], [0.004, 5.474, 7.006], [0.004, 9.826, 7.006], [3.081, 1.123, 7.006], [3.081, 5.474, 7.006], [3.081, 9.826, 7.006], [1.542, 2.186, 6.974], [1.542, 6.537, 6.974], [1.542, 10.889, 6.974], [4.62, 2.186, 6.974], [4.62, 6.537, 6.974], [4.62, 10.889, 6.974], [1.538, 3.264, 8.569], [1.538, 7.615, 8.569], [1.538, 11.967, 8.569], [4.616, 3.264, 8.569], [4.616, 7.615, 8.569], [4.616, 11.967, 8.569], [0.0, 0.0, 8.569], [0.0, 4.352, 8.569], [0.0, 8.703, 8.569], [3.077, 0.0, 8.569], [3.077, 4.352, 8.569], [3.077, 8.703, 8.569], [0.005, 1.102, 10.08], [-0.005, 5.451, 10.098], [-0.007, 9.785, 10.13], [3.082, 1.102, 10.083], [3.073, 5.451, 10.096], [3.07, 9.785, 10.131], [1.544, 2.174, 10.083], [1.526, 6.54, 10.115], [1.539, 10.88, 10.103], [4.621, 2.174, 10.084], [4.603, 6.54, 10.115], [4.616, 10.879, 10.103], [1.56, 3.246, 11.614], [1.478, 7.614, 11.704], [1.561, 12.02, 11.613], [4.634, 3.246, 11.616], [4.556, 7.615, 11.704], [4.639, 12.02, 11.613], [0.039, 0.04, 11.625], [0.004, 4.319, 11.612], [-0.058, 8.702, 11.716], [3.116, 0.038, 11.632], [3.081, 4.32, 11.61], [3.018, 8.701, 11.718], [0.147, 1.119, 13.165], [-0.084, 5.361, 13.138], [-0.089, 9.889, 13.187], [3.225, 1.111, 13.181], [2.993, 5.362, 13.134], [2.987, 9.89, 13.188], [1.685, 2.171, 13.162], [1.46, 6.391, 13.15], [1.446, 10.932, 13.114], [4.76, 2.171, 13.164], [4.537, 6.389, 13.144], [4.524, 10.929, 13.112], [6.106, 9.494, 15.441], [6.634, 12.815, 14.935], [5.677, 17.062, 14.984], [7.72, 20.005, 15.703], [3.034, 9.541, 15.451], [3.57, 12.794, 14.971], [2.601, 17.07, 14.989], [4.626, 19.959, 15.711], [3.702, 7.206, 18.503], [3.327, 10.527, 18.42], [3.495, 13.677, 17.862], [3.241, 16.765, 18.21], [6.789, 6.726, 18.523], [6.412, 10.701, 18.267], [6.573, 13.631, 17.772], [6.296, 16.713, 18.178], [6.517, 8.243, 21.123], [6.517, 11.506, 21.123], [6.517, 14.77, 21.123], [6.517, 18.034, 21.123], [3.44, 9.059, 21.123], [3.44, 12.322, 21.123], [3.44, 15.586, 21.123], [3.44, 18.85, 21.123], [3.44, 6.611, 24.056], [3.44, 9.875, 24.056], [3.44, 13.138, 24.056], [3.44, 16.402, 24.056], [6.517, 7.427, 24.056], [6.517, 10.691, 24.056], [6.517, 13.954, 24.056], [6.517, 17.218, 24.056]]}, "work_of_adhesion_is_capped": "The calculated work to part is larger than the metal's own work of cohesion, so the work of adhesion is the latter. The work to part is the interface's, and a margin of under about 0.1 J/m² doesn't settle which would break first.", "notes_on_the_results": {"warnings": ["The first layer's atoms have moved sideways against one another by 1.0 Å in rms, so that layer has turned or rearranged under the rest of the film, and the results are for that structure. In PET-MAD this placing takes 1.39 J/m² to part, against a median of 1.39 for all 16."]}, "run_times": ["search of a film's placings with PET-MAD (104 atoms): 73 s on 16 vCPUs (Intel Xeon).", "r²SCAN+rVV10 relaxation of a slab, 6 runs (32 to 104 atoms): 40 to 689 s each on 16 vCPUs (AMD EPYC, Intel Xeon).", "r²SCAN+rVV10 levels of a slab (104 atoms): 45 s on 16 vCPUs (AMD EPYC)."]}